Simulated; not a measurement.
{"series": "Pd in the voids of amorphous Ti–Si–N with 43 to 50% N", "what_changes": "the share of Si", "about": "These values are gathered from the members' own records, and the series may have further members that aren't given here. A pair of members is compared in the methods that have both. The methods disagree on it if two put it in opposite orders, each by more than any stated margin, and it's otherwise too close to tell if one is within that margin. Signs are counted likewise. A percentage is null where the mean size is within the margin. Agreement between methods doesn't show that they're right.", "quantities": [{"quantity": "the mean solution energy of an extra atom that was put into a void, against its element, in eV", "methods_and_checks": ["Plane-wave PAW DFT, on paths that a learned potential proposed, in cells of 100 to 120 atoms that learned potentials quenched. The other methods are single points on them, and PBEsol's and RPBE's are scaled to their own volumes. This missed its check. It rests on three loose measurements of Cu's activation energy, with a mark of 25% on average. The last probably includes the energy of solution, and our mean top over the element is 58% under it. We found no value that we could use for amorphous Ta–N, Ta–Si–N, Ti–Si–N, W–N or a carbide. In 32 scored cases in metallic glasses the same barrier was on average 53% off, and too low in all. So these single hops' barriers and rates shouldn't be taken for those of long-range diffusion. No solution energy was checked. Sites differ, so in nitrides and carbides a case's mean solution energy has a standard error of about 0.24 eV (34% of its typical size), and its mean barrier one of 0.23 eV (18%). In other hosts those are 0.16 eV (26%) and 0.18 eV (16%)."], "members": [{"member": "amorphous TiN", "note": "3 of 4 places gave a value. In 1 of 4 places it took a host atom's site. Its record has doubts on 2 of 4 places.", "RPBE": 0.25}, {"member": "amorphous Ti₄₂Si₈N₅₀", "note": "Its record has doubts on 3 of 6 places.", "PBEsol": -0.24, "RPBE": 0.1}, {"member": "amorphous Ti₃₅Si₂₂N₄₃"}]}, {"quantity": "the mean barrier of the lowest single hop that was found from where it came to rest, in eV", "methods_and_checks": ["Plane-wave PAW DFT, on paths that a learned potential proposed, in cells of 100 to 120 atoms that learned potentials quenched. The other methods are single points on them, and PBEsol's and RPBE's are scaled to their own volumes. This missed its check. It rests on three loose measurements of Cu's activation energy, with a mark of 25% on average. The last probably includes the energy of solution, and our mean top over the element is 58% under it. We found no value that we could use for amorphous Ta–N, Ta–Si–N, Ti–Si–N, W–N or a carbide. In 32 scored cases in metallic glasses the same barrier was on average 53% off, and too low in all. So these single hops' barriers and rates shouldn't be taken for those of long-range diffusion. No solution energy was checked. Sites differ, so in nitrides and carbides a case's mean solution energy has a standard error of about 0.24 eV (34% of its typical size), and its mean barrier one of 0.23 eV (18%). In other hosts those are 0.16 eV (26%) and 0.18 eV (16%)."], "members": [{"member": "amorphous TiN", "note": "3 of 4 places gave a value. In 1 of 4 places it took a host atom's site. Its record has doubts on 2 of 4 places.", "r²SCAN": 2.14, "PBEsol": 2.28, "RPBE": 1.98}, {"member": "amorphous Ti₄₂Si₈N₅₀", "note": "Its record has doubts on 3 of 6 places.", "r²SCAN": 1.27, "PBEsol": 1.07, "RPBE": 1.09}, {"member": "amorphous Ti₃₅Si₂₂N₄₃"}]}, {"quantity": "the mean energy at that hop's top, against the guest's element, in eV", "methods_and_checks": ["Plane-wave PAW DFT, on paths that a learned potential proposed, in cells of 100 to 120 atoms that learned potentials quenched. The other methods are single points on them, and PBEsol's and RPBE's are scaled to their own volumes. This missed its check. It rests on three loose measurements of Cu's activation energy, with a mark of 25% on average. The last probably includes the energy of solution, and our mean top over the element is 58% under it. We found no value that we could use for amorphous Ta–N, Ta–Si–N, Ti–Si–N, W–N or a carbide. In 32 scored cases in metallic glasses the same barrier was on average 53% off, and too low in all. So these single hops' barriers and rates shouldn't be taken for those of long-range diffusion. No solution energy was checked. Sites differ, so in nitrides and carbides a case's mean solution energy has a standard error of about 0.24 eV (34% of its typical size), and its mean barrier one of 0.23 eV (18%). In other hosts those are 0.16 eV (26%) and 0.18 eV (16%)."], "members": [{"member": "amorphous TiN", "note": "3 of 4 places gave a value. In 1 of 4 places it took a host atom's site. Its record has doubts on 2 of 4 places.", "r²SCAN": 2.25, "PBEsol": 2.11, "RPBE": 2.23}, {"member": "amorphous Ti₄₂Si₈N₅₀", "note": "Its record has doubts on 3 of 6 places.", "PBEsol": 0.83, "RPBE": 1.19}, {"member": "amorphous Ti₃₅Si₂₂N₄₃"}]}]}